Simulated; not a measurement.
{"formula": "CuNiSe2", "space_group": "P-1", "property": "Bader charges", "method": {"name": "r²SCAN, with Bader's analysis of the density", "program": "our DFT code", "known_error": "In our tests on over 100 crystals, our DFT code's and VASP's mean charges of an element differed by 0.01 e in the median, and by about 0.3 e at most, in perchlorates, where our DFT code's match a calculation with all the electrons."}, "notes": ["A Bader charge is not an oxidation state: in a salt it's usually smaller, and in an alloy it also counts how the atoms share the space.", "Our own script averages the atoms' charges, and gives any maximum of the density on a bond between two like atoms of a non-metal or metalloid to those atoms.", "Electrons between the atoms, as in an electride, count as an atom's unless the density has a maximum there."], "values": {"mean_charges_e": {"Cu": 0.47, "Ni": 0.43, "Se": -0.45}, "mean_basin_volumes_Å3": {"Cu": 12.2, "Ni": 11.6, "Se": 21.4}}, "structure": {"cell": {"a": 4.062, "b": 5.722, "c": 5.96, "alpha": 88.43, "beta": 87.76, "gamma": 73.98}, "sites": [["Cu", "2i", 0.1701, 0.452, 0.2971], ["Ni", "2i", 0.1746, 0.9483, 0.211], ["Se", "2i", 0.2571, 0.7599, 0.5707], ["Se", "2i", 0.2566, 0.2335, 0.9298]], "relaxed_in": "r²SCAN", "starting_structure": "a calculated one from the Alexandria database"}, "ground_state": {"method": "r²SCAN", "program": "our DFT code", "energy_above_hull_meV_per_atom": 81, "magnetic_order": "none"}, "notes_on_the_results": {"notes": ["The remaining notes are on the crystal's structure and ground state.", "Another structure of this formula, one from Alexandria in space group P-1 too but with its atoms arranged differently, lies 47 meV per atom below the crystal."]}, "run_times": {"this_property": ["Our DFT code, r²SCAN single point with Bader charges (8 atoms, 672 k-points): 25 s on 16 vCPUs (Intel Xeon)."]}}